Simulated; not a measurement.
{"formula": "CsSmGeS4", "space_group": "P2_12_12_1", "property": "effective masses", "method": {"name": "r²SCAN+rVV10 without spin–orbit coupling or phonons, as the bare bands' conductivity masses, averaged over each edge's carriers at 300 K", "program": "Our DFT code and BoltzTraP2 26.3.1", "known_error": "We have no test with 4f electrons in the core, and in our tests against HSE06 with spin–orbit coupling, r²SCAN's mean masses were 8% off for the electrons of 12 semiconductors and 13% off for the holes of nine, which were mostly too light."}, "notes": ["A carrier's mass is the harmonic mean over directions.", "The distance to the next band is the least at one k-point, among the states within 0.1 eV of the edge.", "Real 4f levels, which are left out, can lie within the gap, and then take the place of a band edge.", "Values are capped at 50 mₑ. A heavier mass is only rough, and the interpolation's noise can make it far too light.", "Coordinates of k are in the reciprocal axes of the conventional cell.", "The remaining notes are on the crystal's structure and ground state.", "Sm is calculated as trivalent, with its 4f electrons held in the core, so their moment and levels are left out. Its PAW file is pslibrary's, regenerated with an added f projector that was set by agreement with VASP.", "Sm's empty 4f level may really lie below the conduction band, and narrow the gap.", "The gap in r²SCAN+rVV10 is usually too narrow, unless a real 4f level lies inside it."], "values": {"electron_mass_mₑ": 1.3, "electron_masses_by_direction_mₑ": {"along b": 0.55, "along a": 2.3, "along c": "over 50"}, "electron_density_of_states_mass_mₑ": 2.8, "effective_density_of_conduction_states_at_300_K_per_cm3": 1.2e+20, "conduction_bottom_at": "zone-boundary point k = (0.5, 0, 0.5)", "distance_to_the_next_conduction_band_eV": 0.0, "hole_mass_mₑ": 0.98, "hole_masses_by_direction_mₑ": {"along b": 0.36, "along a": 4.5, "along c": 29}, "hole_density_of_states_mass_mₑ": 2.3, "effective_density_of_valence_states_at_300_K_per_cm3": 8.8e+19, "valence_top_at": "Γ", "distance_to_the_next_valence_band_eV": 0.0}, "structure": {"cell": {"a": 6.478, "b": 6.766, "c": 17.681}, "sites": [["Cs", "4a", 0.0069, 0.0087, 0.0314], ["Sm", "4a", 0.2067, 0.0168, 0.7729], ["Ge", "4a", 0.2094, 0.5175, 0.1647], ["S", "4a", 0.0596, 0.0144, 0.4095], ["S", "4a", 0.0613, 0.2443, 0.6447], ["S", "4a", 0.0995, 0.7527, 0.6525], ["S", "4a", 0.106, 0.5763, 0.2818]], "relaxed_in": "r²SCAN+rVV10", "starting_structure": "a calculated one from the Materials Project"}, "ground_state": {"method": "r²SCAN+rVV10", "program": "our DFT code", "energy_above_hull_meV_per_atom": 0, "magnetic_order_without_4f_moments": "none"}, "notes_on_the_results": {"notes": ["Electrons, whose edge lies at the zone-boundary point k = (0.5, 0, 0.5): 0.55 mₑ along b, 2.30 along a and 600 along c, with a harmonic mean of 1.33. Their density-of-states mass, with all bands and valleys, is 2.78 mₑ. Two bands meet at the edge."]}, "run_times": {"this_property": ["Our DFT code, r²SCAN+rVV10 single point with band energies, 5 runs (28 atoms, 12 k-points): from 24 s (bands at 22 k-points) to 2.8 min (bands at 320 k-points) on 16 vCPUs (AMD EPYC), summing to 9.3 min.", "BoltzTraP2, band interpolation and Boltzmann transport (28 atoms, 13 bands, 205 irreducible k-points): 3 s on 4 vCPUs (Intel Xeon).", "Together these used 2.5 vCPU-hours."]}}